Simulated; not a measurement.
{"subject": "A step of wet etching: the Si–O bond of Si–OH at a corner of the cube Si₈O₁₂, whose other corners bear H, attacked in water by HF₂⁻, with 3 further water molecules", "context": "The cluster is a free molecule that stands for one site of SiO₂, with no lattice to hold it. The etchant is met in buffered and dilute HF. Clusters and etchants are crossed systematically, so this needn't be a workable etch, and one step's rate isn't a film's etch rate.", "cluster_smiles": "O1[SiH]2O[SiH]3O[SiH]4O[SiH]1O[SiH]1O[SiH](O2)O[SiH](O3)O[Si:1]([OH:2])(O4)O1", "etchant_smiles": "[F-:3].F", "numbered_atoms": "1 is the centre, 2 leaves it, and 3 or an atom like it attacks. Protons on N, O, S and halogens are free to move, so the names are of the starting forms.", "total_charge": -1, "method": {"search": "A learned potential (OrbMol-v2), with a correction for the solvent that we fitted to DFT, searched at random for the complexes, intermediates and saddles, with protons passing directly or by way of the other molecules. It kept only paths on which the named etchant breaks the named bond, though a water may bind the centre too, and which leave the cluster's other bonds whole. So an attack by another of the molecules, on another bond or on a capping group may be faster. Most of that search ran on a quicker network that we taught to copy the potential, which then refined the lowest. All structures are closed shells, so no path by way of radicals, or of the solid's own electrons and holes, was searched.", "structures_and_vibrations": "B3LYP-D4 in PySCF, in a C-PCM continuum of water with SMD's radii (but at least 2 Å for metals), then converged the lowest candidates, followed each saddle downhill to both its ends by relaxations in short steps, and gave the vibrations, by differences of its forces. Its basis is def2-SVP on H to F, and def2-TZVP on heavier atoms without the main groups' f functions, with diffuse functions on N, chalcogens and halogens. Every structure, vibration and energy here is from DFT or beyond. ", "energies": "Final energies are single points by PySCF, in the def2-TZVPD basis with density fitting, in SMD's continuum of water at 25 °C, with SMD18's radii for Br and I and at least 2 Å for each metal. Elements past Kr have def2's scalar-relativistic core potentials, and there is no other relativity, no spin–orbit coupling and no counterpoise correction. The second continuum is C-PCM, with 1.2 times the van der Waals radii (1.32 Å for H, and at least 2.4 Å for metals) and no surface tensions. The values in a vacuum are on the same structures. There most ions with two or more negative charges don't bind their last electrons, which only the basis holds in.", "charges_and_bond_orders": "Charges, Wiberg's bond orders (both in intrinsic atomic orbitals) and frontier levels are ωB97M-V's in SMD. Atoms are numbered by their lines in that point's own structure, and angles are in degrees.", "free_energies": "A free energy adds to each method's energy the zero-point and thermal terms of a rigid rotor and harmonic oscillator, with Grimme's free-rotor entropy for soft modes, at 1 mol/L. Each state is the lowest arrangement that was found for it, with no symmetry number or entropy of conformers, so values are for one bond. Changes of conformer and of hydrogen bonds, the moves of protons away from an intermediate's centre or within the reactants' and products' complexes, and a metal's uptake of water are all taken to be fast.", "barriers_and_rates": "The barrier is the largest rise in free energy along the path, from the separate reactants, their complex, or any intermediate that is reached before that rise's top. B3LYP-D4, with estimated thermal terms, judges which minima off the path are so reached. But where such a minimum seemed deep enough to raise the barrier, and its way in lay within about 30 kJ/mol of that top, ωB97M-V at 25 °C settles it for all methods. Every method's barrier is along the path that is lowest by ωB97M-V, which needn't be its own lowest. Rates are Eyring's, with no tunnelling or recrossing. The continuum is that of pure water at 25 °C at every temperature, which is a rough stand-in for a hot or concentrated bath, and its own entropy is counted in the energy. Bringing molecules together costs a gas's entropy here, so a barrier from the separate reactants probably grows too fast with temperature, by roughly 15 kJ/mol in 100 K, and these rates give no reliable activation energy."}, "known_errors": "These calculations missed their check against measurements, in every method. On 31 measured rates of molecules in water, ωB97M-V's barriers are 13 kJ/mol (17%) off on average, which is over a hundredfold in rate. It orders 49 of 53 clearly different pairs of molecules' rates rightly, but its differences are about as far off as the measured ones are large. Against 19 etch rates of Si, Ge and their compounds, each taken as one site's barrier, it's 27 kJ/mol (30%) off, and orders only 16 of 21 clear pairs rightly, so it doesn't predict selectivities. Its 22 activation energies are 30 kJ/mol (51%) too low on average. No molecule tested an oxidation, fluoride's attack on Si, or any bond of Si or Ge but Si–O, and nothing tested HfO₂, ZrO₂, a low-k film or any III–V compound but AlN. For Si–O bonds, ωB97M-V's barriers are 13 kJ/mol (19%) too high on average for four methylsiloxanes with H₃O⁺ and OH⁻, but 30 (30%) too low against six etch rates of silica. In our own tests, three new searches in place of the one, with an earlier and less thorough way of following them up, moved 102 barriers by 4 kJ/mol (6%) on average, 13 of them by over 10, and by at most 26. Converging and vibrating the structures again in a triple-zeta basis on every atom moved 21 smaller cases' barriers by 1.2 kJ/mol (1.4%) on average, and by at most 4. The forces leave out the grid's response. Adding it, on a finer grid, moved 34 structures' free energies by 0.3 kJ/mol on average (0.4% of a typical barrier), and by at most 3.", "separate_reactants": {"about": "The zero of every level is the cluster alone at 1 mol/L, and the etchant together with its waters at 1 mol/L, each in the continuum. The etchant's waters are arranged as in a further search, for forms with fewer hydrogen bonds, whose softer vibrations lower the free energy. ", "cluster": {"centre": "Si2", "centre's_charge": 1.97, "centre's_neighbours": [{"atoms": "Si2–O1", "group": "OH, which leaves", "length_ang": 1.62, "bond_order": 0.79, "charge": -0.9, "hydrogen_bonds_accepted": 0}, {"atoms": "Si2–O3", "group": "O(Si)", "length_ang": 1.626, "bond_order": 0.71, "charge": -1.01, "hydrogen_bonds_accepted": 0, "angle_from_the_leaving_atom": 111}, {"atoms": "Si2–O20", "group": "O(Si)", "length_ang": 1.626, "bond_order": 0.71, "charge": -1.01, "hydrogen_bonds_accepted": 0, "angle_from_the_leaving_atom": 111}, {"atoms": "Si2–O21", "group": "O(Si)", "length_ang": 1.622, "bond_order": 0.72, "charge": -1.01, "hydrogen_bonds_accepted": 0, "angle_from_the_leaving_atom": 106}], "highest_filled_eV": -11.339, "lowest_empty_eV": 0.742}, "etchant_with_its_waters": {"molecules": "HF₂⁻ + 3 H₂O", "highest_filled_eV": -11.33, "imaginary_modes_counted_as_real_per_cm": ["52i"]}}, "mechanism": "associative: the centre takes a new group, and the bond breaks afterwards", "lowest_path_found": [{"point": "the reactants' complex", "molecules": "Si₈H₈O₁₃ + F⁻ + HF + 3 H₂O", "free_energy_at_25_C_kJ_per_mol": {"PBE0-D3(BJ)": 27.9, "r²SCAN-D4": 23.1, "LC-ωPBE-D3(BJ)": 35.8, "ωB97M-V in C-PCM": 29.2}, "energy_without_thermal_terms_by_ωB97M-V_kJ_per_mol": -42.3, "centre": "Si18", "centre's_charge": 1.95, "centre's_neighbours": [{"atoms": "Si18–O19", "group": "OH, which leaves", "length_ang": 1.603, "bond_order": 0.84, "charge": -0.95, "hydrogen_bonds_accepted": 0}, {"atoms": "Si18–O17", "group": "O(Si)", "length_ang": 1.63, "bond_order": 0.7, "charge": -1.01, "hydrogen_bonds_accepted": 0, "angle_from_the_leaving_atom": 112}, {"atoms": "Si18–O20", "group": "O(Si)", "length_ang": 1.63, "bond_order": 0.71, "charge": -1.01, "hydrogen_bonds_accepted": 0, "angle_from_the_leaving_atom": 109}, {"atoms": "Si18–O21", "group": "O(Si)", "length_ang": 1.633, "bond_order": 0.69, "charge": -1.01, "hydrogen_bonds_accepted": 0, "angle_from_the_leaving_atom": 112}]}, {"point": "saddle 1", "what": "Between the two ends of its descents, Si18–F22 forms.", "unstable_mode_per_cm": "171i", "that_mode_mostly_changes": ["Si18–F22"], "free_energy_at_25_C_kJ_per_mol": {"PBE0-D3(BJ)": 65.3, "r²SCAN-D4": 55.0, "LC-ωPBE-D3(BJ)": 68.8, "ωB97M-V in C-PCM": 58.9}, "energy_without_thermal_terms_by_ωB97M-V_kJ_per_mol": -20.0, "centre": "Si18", "centre's_charge": 1.92, "centre's_neighbours": [{"atoms": "Si18–O19", "group": "OH, which leaves", "length_ang": 1.641, "bond_order": 0.77, "charge": -0.91, "hydrogen_bonds_accepted": 0}, {"atoms": "Si18–O17", "group": "O(Si)", "length_ang": 1.637, "bond_order": 0.68, "charge": -1.0, "hydrogen_bonds_accepted": 0, "angle_from_the_leaving_atom": 119}, {"atoms": "Si18–O20", "group": "O(Si)", "length_ang": 1.674, "bond_order": 0.63, "charge": -1.02, "hydrogen_bonds_accepted": 0, "angle_from_the_leaving_atom": 96}, {"atoms": "Si18–O21", "group": "O(Si)", "length_ang": 1.638, "bond_order": 0.68, "charge": -1.0, "hydrogen_bonds_accepted": 0, "angle_from_the_leaving_atom": 119}, {"atoms": "Si18–F22", "group": "F", "length_ang": 2.204, "bond_order": 0.21, "charge": -0.65, "hydrogen_bonds_accepted": 2, "angle_from_the_leaving_atom": 78}]}, {"point": "intermediate 1", "what": "an adduct", "molecules": "Si₈H₈O₁₃F⁻ + HF + 3 H₂O", "free_energy_at_25_C_kJ_per_mol": {"PBE0-D3(BJ)": 48.0, "r²SCAN-D4": 37.3, "LC-ωPBE-D3(BJ)": 51.2, "ωB97M-V in C-PCM": 44.7}, "energy_without_thermal_terms_by_ωB97M-V_kJ_per_mol": -39.5, "centre": "Si18", "centre's_charge": 1.91, "centre's_neighbours": [{"atoms": "Si18–O19", "group": "OH, which leaves", "length_ang": 1.681, "bond_order": 0.69, "charge": -0.87, "hydrogen_bonds_accepted": 1}, {"atoms": "Si18–O17", "group": "O(Si)", "length_ang": 1.678, "bond_order": 0.63, "charge": -1.0, "hydrogen_bonds_accepted": 1, "angle_from_the_leaving_atom": 119}, {"atoms": "Si18–O20", "group": "O(Si)", "length_ang": 1.75, "bond_order": 0.55, "charge": -1.03, "hydrogen_bonds_accepted": 0, "angle_from_the_leaving_atom": 90}, {"atoms": "Si18–O21", "group": "O(Si)", "length_ang": 1.659, "bond_order": 0.66, "charge": -1.0, "hydrogen_bonds_accepted": 0, "angle_from_the_leaving_atom": 121}, {"atoms": "Si18–F22", "group": "F", "length_ang": 1.748, "bond_order": 0.46, "charge": -0.62, "hydrogen_bonds_accepted": 1, "angle_from_the_leaving_atom": 87}]}, {"point": "saddle 2", "what": "Between the two ends of its descents, H34 moves from O25 to O19 and H39 moves from F23 to O25.", "unstable_mode_per_cm": "611i", "that_mode_mostly_changes": ["O25–H34", "O19–H34"], "free_energy_at_25_C_kJ_per_mol": {"PBE0-D3(BJ)": 66.3, "r²SCAN-D4": 50.9, "LC-ωPBE-D3(BJ)": 70.0, "ωB97M-V in C-PCM": 70.5}, "energy_without_thermal_terms_by_ωB97M-V_kJ_per_mol": -13.4, "centre": "Si18", "centre's_charge": 1.93, "centre's_neighbours": [{"atoms": "Si18–O19", "group": "OH₂, which leaves", "length_ang": 1.711, "bond_order": 0.61, "charge": -0.77, "hydrogen_bonds_accepted": 0}, {"atoms": "Si18–O17", "group": "O(Si)", "length_ang": 1.677, "bond_order": 0.63, "charge": -1.01, "hydrogen_bonds_accepted": 1, "angle_from_the_leaving_atom": 118}, {"atoms": "Si18–O20", "group": "O(Si)", "length_ang": 1.729, "bond_order": 0.56, "charge": -1.02, "hydrogen_bonds_accepted": 0, "angle_from_the_leaving_atom": 88}, {"atoms": "Si18–O21", "group": "O(Si)", "length_ang": 1.663, "bond_order": 0.67, "charge": -1.0, "hydrogen_bonds_accepted": 0, "angle_from_the_leaving_atom": 122}, {"atoms": "Si18–F22", "group": "F", "length_ang": 1.717, "bond_order": 0.5, "charge": -0.65, "hydrogen_bonds_accepted": 0, "angle_from_the_leaving_atom": 87}], "other_changing_bonds": [{"atoms": "O19–H34", "length_ang": 1.198, "bond_order": 0.42}, {"atoms": "F23–H39", "length_ang": 1.411, "bond_order": 0.21}, {"atoms": "O25–H34", "length_ang": 1.218, "bond_order": 0.41}, {"atoms": "O25–H39", "length_ang": 1.044, "bond_order": 0.62}]}, {"point": "intermediate 2", "what": "an adduct", "molecules": "Si₈H₉O₁₃F + F⁻ + 3 H₂O", "free_energy_at_25_C_kJ_per_mol": {"PBE0-D3(BJ)": 56.9, "r²SCAN-D4": 46.0, "LC-ωPBE-D3(BJ)": 59.2, "ωB97M-V in C-PCM": 54.3}, "energy_without_thermal_terms_by_ωB97M-V_kJ_per_mol": -30.7, "centre": "Si18", "centre's_charge": 1.94, "centre's_neighbours": [{"atoms": "Si18–O19", "group": "OH₂, which leaves", "length_ang": 1.893, "bond_order": 0.42, "charge": -0.73, "hydrogen_bonds_accepted": 0}, {"atoms": "Si18–O17", "group": "O(Si)", "length_ang": 1.656, "bond_order": 0.66, "charge": -1.01, "hydrogen_bonds_accepted": 0, "angle_from_the_leaving_atom": 90}, {"atoms": "Si18–O20", "group": "O(Si)", "length_ang": 1.653, "bond_order": 0.67, "charge": -1.01, "hydrogen_bonds_accepted": 0, "angle_from_the_leaving_atom": 85}, {"atoms": "Si18–O21", "group": "O(Si)", "length_ang": 1.705, "bond_order": 0.6, "charge": -1.01, "hydrogen_bonds_accepted": 0, "angle_from_the_leaving_atom": 173}, {"atoms": "Si18–F22", "group": "F", "length_ang": 1.634, "bond_order": 0.6, "charge": -0.59, "hydrogen_bonds_accepted": 0, "angle_from_the_leaving_atom": 83}]}, {"point": "saddle 3", "what": "Between the two ends of its descents, Si18–O19 breaks.", "unstable_mode_per_cm": "154i", "that_mode_mostly_changes": ["Si18–O19"], "free_energy_at_25_C_kJ_per_mol": {"PBE0-D3(BJ)": 69.1, "r²SCAN-D4": 58.3, "LC-ωPBE-D3(BJ)": 72.1, "ωB97M-V in C-PCM": 63.5}, "energy_without_thermal_terms_by_ωB97M-V_kJ_per_mol": -19.4, "centre": "Si18", "centre's_charge": 1.97, "centre's_neighbours": [{"atoms": "Si18–O19", "group": "OH₂, which leaves", "length_ang": 2.312, "bond_order": 0.22, "charge": -0.77, "hydrogen_bonds_accepted": 0}, {"atoms": "Si18–O17", "group": "O(Si)", "length_ang": 1.626, "bond_order": 0.7, "charge": -1.0, "hydrogen_bonds_accepted": 0, "angle_from_the_leaving_atom": 83}, {"atoms": "Si18–O20", "group": "O(Si)", "length_ang": 1.624, "bond_order": 0.71, "charge": -1.0, "hydrogen_bonds_accepted": 0, "angle_from_the_leaving_atom": 80}, {"atoms": "Si18–O21", "group": "O(Si)", "length_ang": 1.662, "bond_order": 0.66, "charge": -1.01, "hydrogen_bonds_accepted": 0, "angle_from_the_leaving_atom": 174}, {"atoms": "Si18–F22", "group": "F", "length_ang": 1.604, "bond_order": 0.64, "charge": -0.57, "hydrogen_bonds_accepted": 0, "angle_from_the_leaving_atom": 77}]}, {"point": "the products' complex", "molecules": "Si₈H₇O₁₂F + F⁻ + 4 H₂O", "free_energy_at_25_C_kJ_per_mol": {"PBE0-D3(BJ)": 46.9, "r²SCAN-D4": 40.0, "LC-ωPBE-D3(BJ)": 52.2, "ωB97M-V in C-PCM": 50.8}, "energy_without_thermal_terms_by_ωB97M-V_kJ_per_mol": -31.9, "centre": "Si18", "centre's_charge": 2.01, "centre's_neighbours": [{"atoms": "Si18–O19", "group": "OH₂, which leaves", "length_ang": 4.58, "bond_order": 0, "charge": -0.86, "hydrogen_bonds_accepted": 0}, {"atoms": "Si18–O17", "group": "O(Si)", "length_ang": 1.616, "bond_order": 0.73, "charge": -1.0, "hydrogen_bonds_accepted": 0}, {"atoms": "Si18–O20", "group": "O(Si)", "length_ang": 1.609, "bond_order": 0.75, "charge": -1.0, "hydrogen_bonds_accepted": 0}, {"atoms": "Si18–O21", "group": "O(Si)", "length_ang": 1.612, "bond_order": 0.74, "charge": -1.01, "hydrogen_bonds_accepted": 0}, {"atoms": "Si18–F22", "group": "F", "length_ang": 1.594, "bond_order": 0.65, "charge": -0.56, "hydrogen_bonds_accepted": 0}]}], "barrier": {"at_25_C_kJ_per_mol": {"ωB97M-V": 67.4, "PBE0-D3(BJ)": 69.1, "r²SCAN-D4": 58.3, "LC-ωPBE-D3(BJ)": 72.1, "ωB97M-V in C-PCM": 70.5}, "range_over_the_methods_kJ_per_mol": 13.8, "that_range_as_percent_of_ωB97M-V's_barrier": 20, "by_ωB97M-V_it_runs": "from the separate reactants to saddle 2", "its_parts_by_ωB97M-V_kJ_per_mol": {"energy_in_a_vacuum": -75.4, "the_continuum": 62.0, "zero_point_energy": 10.6, "thermal_enthalpy": -8.8, "minus_T_times_entropy": 79.1}, "the_same_rise_by_the_structures'_B3LYP-D4_kJ_per_mol": 71.3}, "rates": [{"celsius": 25, "barrier_by_ωB97M-V_kJ_per_mol": 67.4, "log10_of_the_rate_per_second_with_1_mol_per_L_of_etchant": {"ωB97M-V": 1.0, "PBE0-D3(BJ)": 0.7, "r²SCAN-D4": 2.6, "LC-ωPBE-D3(BJ)": 0.2, "ωB97M-V in C-PCM": 0.4}, "log10_of_the_dilute_rate_constant_from_the_separate_reactants_by_ωB97M-V_L_per_mol_s": 1.0}, {"celsius": 80, "barrier_by_ωB97M-V_kJ_per_mol": 81.3, "log10_of_the_rate_per_second_with_1_mol_per_L_of_etchant": {"ωB97M-V": 0.8, "PBE0-D3(BJ)": 0.8, "r²SCAN-D4": 2.4, "LC-ωPBE-D3(BJ)": 0.3, "ωB97M-V in C-PCM": 0.4}}], "net_reaction": {"about": "That bond's reaction with the neutral reagent, between separate molecules in the continuum with no explicit water, each at 1 mol/L but for water, which is pure. Against eight measured equilibria, ωB97M-V's net reactions are 28 kJ/mol (109%) too favourable for the four in which HF replaces a borate's OH, and 6 (47%) off on average for the rest. Against the NBS tables (Wagman et al., J. Phys. Chem. Ref. Data 11, Suppl. 2, 1982), ωB97M-V in SMD hydrates a lone HF 14 kJ/mol (43%) too weakly, and a water 4 kJ/mol (16%) too strongly, which by itself makes the side with HF too high.", "smiles": "F + O[Si]12O[SiH]3O[SiH]4O[SiH]5O[SiH](O3)O[SiH](O[SiH](O5)O[SiH](O4)O1)O2 >> F[Si]12O[SiH]3O[SiH]4O[SiH]5O[SiH](O3)O[SiH](O[SiH](O5)O[SiH](O4)O1)O2 + O", "free_energy_at_25_C_kJ_per_mol": {"ωB97M-V": -27.9, "PBE0-D3(BJ)": -26.7, "r²SCAN-D4": -30.3, "LC-ωPBE-D3(BJ)": -26.3, "ωB97M-V in C-PCM": -25.4}, "energy_without_thermal_terms_by_ωB97M-V_kJ_per_mol": -36.3}, "other_saddles_or_held_points": {"about": "These are the structures' own B3LYP-D4 energies, with no thermal terms, above the reactants' complex. None is on the paths above.", "list": [{"between": ["the products' complex", "intermediate 1"], "is_a_saddle": true, "energy_kJ_per_mol": 65.6, "changing_bonds_ang": ["Si–O 2.35", "O–H 1.03", "F–H 1.46"]}]}, "starts_in_the_search": 11407, "series": ["Si–OH on a siloxane cage, in which what changes is the cage", "Si–OH at a corner of the cube Si₈O₁₂, whose other corners bear H with each etchant"], "structures_ang": {"the separate cluster": ["O -2.585 -3.057 -1.117", "Si -1.547 -1.897 -0.668", "O -1.271 -1.941 0.934", "Si -0.601 -1.269 2.260", "O 1.021 -1.266 2.093", "Si 2.337 -0.847 1.224", "O 2.424 0.780 1.140", "Si 1.728 2.200 0.742", "O 0.303 2.332 1.523", "Si -1.209 1.779 1.781", "O -1.126 0.269 2.392", "O -2.009 1.737 0.360", "Si -2.156 1.140 -1.150", "O -0.839 1.555 -2.018", "Si 0.783 1.553 -2.188", "O 1.457 2.229 -0.866", "O 1.303 0.013 -2.320", "Si 1.389 -1.495 -1.704", "O 2.191 -1.449 -0.285", "O -0.125 -2.044 -1.441", "O -2.243 -0.487 -1.066", "H -2.368 -3.989 -0.963", "H -0.978 -2.028 3.448", "H 3.540 -1.378 1.857", "H 2.606 3.305 1.117", "H -1.906 2.657 2.717", "H -3.359 1.670 -1.784", "H 1.159 2.307 -3.380", "H 2.081 -2.377 -2.639"], "the reactants' complex": ["O 1.143 3.952 0.556", "Si 1.554 3.743 -1.009", "O 2.928 2.868 -1.085", "Si 3.749 1.520 -0.671", "O 3.630 1.297 0.940", "Si 2.743 0.996 2.275", "O 1.685 2.219 2.496", "Si 0.555 3.229 1.897", "O -0.772 2.374 1.488", "Si -1.454 1.047 0.834", "O -1.407 1.171 -0.803", "Si -0.461 1.560 -2.085", "O 0.357 2.928 -1.758", "O 0.593 0.344 -2.339", "Si 1.744 -0.641 -1.726", "O 3.089 0.241 -1.440", "O 1.217 -1.273 -0.327", "Si 0.750 -1.168 1.231", "O 0.524 -2.614 1.884", "O 1.914 -0.392 2.069", "O -0.611 -0.267 1.281", "F -1.255 -3.952 0.786", "F -5.400 -3.685 1.208", "O -3.343 -2.444 1.009", "O -3.021 -1.306 -1.470", "O -1.095 -3.236 -1.735", "H 1.755 5.040 -1.648", "H 5.152 1.658 -1.052", "H 3.620 0.882 3.437", "H 0.212 4.240 2.893", "H -2.844 0.934 1.263", "H -1.302 1.744 -3.264", "H 2.048 -1.698 -2.685", "H -0.198 -3.206 1.462", "H -2.549 -3.053 0.972", "H -3.311 -1.955 0.149", "H -4.524 -3.165 1.113", "H -2.590 -0.439 -1.404", "H -1.128 -3.574 -0.799", "H -2.291 -1.948 -1.661", "H -1.408 -3.972 -2.282"], "saddle 1": ["O 1.422 3.580 1.035", "Si 1.742 3.560 -0.564", "O 3.044 2.619 -0.837", "Si 3.817 1.200 -0.592", "O 3.745 0.819 0.989", "Si 2.840 0.325 2.264", "O 1.902 1.586 2.730", "Si 0.843 2.751 2.319", "O -0.582 2.074 1.907", "Si -1.333 0.846 1.131", "O -1.331 1.169 -0.476", "Si -0.435 1.635 -1.761", "O 0.454 2.942 -1.352", "O 0.566 0.428 -2.190", "Si 1.665 -0.714 -1.796", "O 3.082 0.039 -1.469", "O 1.169 -1.537 -0.500", "Si 0.636 -1.611 1.045", "O 0.665 -3.054 1.826", "O 1.938 -0.938 1.855", "O -0.538 -0.530 1.414", "F -1.040 -2.671 0.082", "F -4.899 -4.050 0.665", "O -3.476 -2.102 0.682", "O -3.701 -0.530 -1.576", "O -1.609 -2.100 -2.403", "H 2.004 4.918 -1.033", "H 5.210 1.326 -1.013", "H 3.741 -0.015 3.367", "H 0.650 3.667 3.441", "H -2.713 0.766 1.600", "H -1.323 1.970 -2.872", "H 1.864 -1.615 -2.930", "H -0.030 -3.642 1.492", "H -2.519 -2.346 0.518", "H -3.695 -1.503 -0.074", "H -4.292 -3.227 0.659", "H -3.276 0.303 -1.318", "H -1.325 -2.352 -1.484", "H -2.967 -1.063 -1.974", "H -1.917 -2.925 -2.807"], "intermediate 1": ["O -2.064 3.476 1.387", "Si -0.580 4.042 1.021", "O -0.286 3.784 -0.562", "Si 0.035 2.642 -1.690", "O -1.213 1.611 -1.789", "Si -2.335 0.589 -1.160", "O -3.069 1.388 0.076", "Si -3.043 2.170 1.498", "O -2.467 1.186 2.667", "Si -1.262 0.115 2.971", "O 0.125 0.960 3.195", "Si 1.249 1.904 2.489", "O 0.536 3.251 1.909", "O 1.938 1.089 1.256", "Si 1.859 0.583 -0.296", "O 1.385 1.839 -1.235", "O 0.762 -0.594 -0.452", "Si -0.430 -1.477 0.332", "O -0.798 -3.017 -0.235", "O -1.686 -0.790 -0.675", "O -1.110 -0.882 1.724", "F 0.811 -2.238 1.300", "F 1.417 -3.581 -3.618", "O 3.085 -3.240 0.277", "O 0.464 -0.980 -3.350", "O 1.258 -4.385 -1.377", "H -0.516 5.474 1.305", "H 0.263 3.294 -2.978", "H -3.348 0.344 -2.193", "H -4.389 2.613 1.856", "H -1.584 -0.601 4.207", "H 2.268 2.269 3.470", "H 3.187 0.146 -0.725", "H -1.536 -2.999 -0.862", "H 1.355 -3.937 -2.633", "H 3.609 -2.540 -0.142", "H 2.333 -2.775 0.709", "H 0.471 -0.861 -2.384", "H 0.808 -1.885 -3.484", "H 0.470 -3.950 -0.958", "H 2.027 -4.038 -0.852"], "saddle 2": ["O -1.633 3.480 1.666", "Si -0.249 4.144 1.116", "O -0.079 3.801 -0.469", "Si 0.316 2.669 -1.582", "O -0.852 1.543 -1.647", "Si -1.912 0.572 -0.851", "O -2.713 1.519 0.233", "Si -2.596 2.159 1.725", "O -1.939 1.068 2.742", "Si -0.613 0.231 3.210", "O 0.631 1.291 3.346", "Si 1.739 2.189 2.562", "O 1.012 3.510 1.935", "O 2.389 1.311 1.352", "Si 2.298 0.768 -0.186", "O 1.727 1.973 -1.138", "O 1.271 -0.477 -0.274", "Si 0.186 -1.397 0.615", "O -0.375 -2.869 -0.054", "O -1.190 -0.634 -0.100", "O -0.226 -0.917 2.153", "F 1.488 -2.310 1.264", "F 0.290 -3.858 -3.263", "O 1.181 -1.329 -3.117", "O -1.706 -3.163 -2.035", "O 1.231 -4.744 -0.978", "H -0.287 5.591 1.308", "H 0.474 3.311 -2.886", "H -2.889 0.087 -1.832", "H -3.919 2.549 2.208", "H -0.881 -0.358 4.523", "H 2.787 2.605 3.492", "H 3.637 0.400 -0.648", "H -1.109 -2.929 -0.998", "H 2.178 -4.551 -0.907", "H 1.158 -1.102 -2.172", "H 0.884 -2.269 -3.165", "H -2.063 -2.341 -2.407", "H -0.917 -3.463 -2.648", "H 0.300 -3.599 -0.193", "H 0.971 -4.462 -1.898"], "intermediate 2": ["O -1.299 3.760 1.148", "Si 0.065 3.994 0.286", "O -0.066 3.218 -1.143", "Si -0.464 1.841 -1.927", "O -1.904 1.318 -1.376", "Si -2.775 0.602 -0.192", "O -2.928 1.661 1.044", "Si -2.211 2.736 2.038", "O -1.253 1.950 3.094", "Si -0.171 0.717 3.227", "O 1.294 1.302 2.768", "Si 2.157 2.072 1.626", "O 1.332 3.386 1.113", "O 2.396 1.072 0.358", "Si 1.668 -0.048 -0.587", "O 0.676 0.717 -1.633", "O 0.808 -1.054 0.342", "Si -0.685 -1.482 0.915", "O -0.873 -2.708 -0.515", "O -2.024 -0.746 0.284", "O -0.626 -0.512 2.316", "F -0.749 -2.835 1.828", "F 1.062 -4.178 -0.972", "O 1.407 -2.922 -3.238", "O -1.049 -1.750 -2.992", "O 2.720 -3.429 0.931", "H 0.265 5.422 0.055", "H -0.546 2.104 -3.362", "H -4.107 0.278 -0.699", "H -3.229 3.497 2.758", "H -0.083 0.345 4.641", "H 3.447 2.492 2.170", "H 2.698 -0.772 -1.331", "H -1.044 -2.293 -1.409", "H 2.121 -3.740 0.203", "H 2.163 -2.322 -3.148", "H 1.356 -3.413 -2.371", "H -0.153 -2.116 -3.208", "H -1.668 -2.250 -3.544", "H -0.080 -3.350 -0.664", "H 2.351 -2.565 1.169"], "saddle 3": ["O -1.266 3.747 1.087", "Si 0.073 3.932 0.175", "O -0.090 3.073 -1.200", "Si -0.445 1.649 -1.920", "O -1.875 1.122 -1.345", "Si -2.771 0.532 -0.118", "O -2.964 1.704 1.002", "Si -2.227 2.779 1.984", "O -1.317 1.978 3.070", "Si -0.163 0.855 3.366", "O 1.267 1.443 2.832", "Si 2.159 2.099 1.639", "O 1.362 3.375 1.006", "O 2.392 0.986 0.468", "Si 1.680 -0.155 -0.459", "O 0.724 0.575 -1.556", "O 0.768 -1.107 0.492", "Si -0.668 -1.394 1.200", "O -0.960 -2.793 -0.617", "O -1.997 -0.732 0.543", "O -0.524 -0.522 2.608", "F -0.819 -2.841 1.877", "F 1.207 -4.077 -1.206", "O 1.414 -2.657 -3.344", "O -1.100 -1.583 -3.141", "O 2.698 -3.613 0.873", "H 0.264 5.345 -0.142", "H -0.523 1.839 -3.365", "H -4.081 0.114 -0.610", "H -3.231 3.587 2.672", "H -0.077 0.635 4.810", "H 3.450 2.540 2.163", "H 2.712 -0.938 -1.131", "H -1.117 -2.299 -1.453", "H 2.132 -3.786 0.069", "H 2.162 -2.050 -3.243", "H 1.401 -3.208 -2.506", "H -0.178 -1.906 -3.302", "H -1.652 -2.108 -3.739", "H -0.134 -3.324 -0.807", "H 2.312 -2.816 1.264"], "the products' complex": ["O -2.031 3.129 1.555", "Si -0.874 3.863 0.672", "O -0.785 3.146 -0.791", "Si -0.739 1.798 -1.702", "O -1.891 0.766 -1.191", "Si -2.453 -0.240 -0.039", "O -2.930 0.650 1.244", "Si -2.586 1.810 2.337", "O -1.422 1.263 3.343", "Si 0.060 0.628 3.565", "O 1.188 1.686 3.052", "Si 1.752 2.676 1.883", "O 0.562 3.692 1.428", "O 2.190 1.774 0.595", "Si 1.908 0.608 -0.500", "O 0.725 1.081 -1.523", "O 1.388 -0.735 0.290", "Si 0.200 -1.377 1.178", "O -1.833 -2.260 -2.829", "O -1.225 -1.209 0.451", "O 0.182 -0.732 2.656", "F 0.494 -2.936 1.328", "F 1.773 -3.129 -2.404", "O 3.553 -2.910 -0.532", "O 0.639 -1.177 -3.653", "O -0.355 -4.198 -1.409", "H -1.188 5.280 0.516", "H -0.947 2.128 -3.108", "H -3.569 -1.036 -0.529", "H -3.783 2.147 3.101", "H 0.271 0.299 4.970", "H 2.897 3.431 2.381", "H 3.119 0.295 -1.248", "H -1.041 -1.783 -3.162", "H 0.498 -3.806 -1.759", "H 3.167 -2.284 0.097", "H 2.869 -2.982 -1.255", "H 1.126 -1.902 -3.162", "H 0.815 -0.368 -3.150", "H -1.442 -2.951 -2.252", "H -0.284 -4.132 -0.445"]}, "run_times": ["search by a learned potential (OrbMol-v2) plus a model of solvation (41 atoms): 826 s on 32 vCPUs (Intel Xeon).", "convergence of saddles, with the descents to their ends, by B3LYP-D4 in C-PCM water, in PySCF, 4 runs (41 atoms): 3,688 to 7,248 s each on 32 vCPUs (AMD EPYC, Intel Xeon).", "relaxation of the lowest candidates by B3LYP-D4 in C-PCM water, in PySCF, 5 runs (29 to 41 atoms): 501 to 3,329 s each on 32 vCPUs (AMD EPYC).", "vibrations by B3LYP-D4 in C-PCM water, in PySCF, 32 runs (28 to 41 atoms): 735 to 4,516 s each on 32 vCPUs (AMD EPYC, Intel Xeon).", "def2-TZVPD single points in PySCF, in four functionals in SMD water, and in ωB97M-V also in C-PCM and a vacuum, 9 runs (41 atoms): 1,046 to 1,795 s each on 32 vCPUs (AMD EPYC, Intel Xeon).", "search by a learned potential (OrbMol-v2) plus a model of solvation, 4 runs (12 to 29 atoms): 138 to 565 s each on 16 vCPUs (AMD EPYC).", "relaxation of the lowest candidates by B3LYP-D4 in C-PCM water, in PySCF, 6 runs (2 to 12 atoms): 12 to 130 s each on 4 vCPUs (AMD EPYC, Intel Xeon).", "vibrations by B3LYP-D4 in C-PCM water, in PySCF, 5 runs (2 to 12 atoms): 7 to 189 s each on 4 vCPUs (AMD EPYC, Intel Xeon).", "def2-TZVPD single points in PySCF, in four functionals in SMD water, and in ωB97M-V also in C-PCM and a vacuum, 4 runs (2 to 12 atoms): 11 to 122 s each on 4 vCPUs (AMD EPYC, Intel Xeon).", "search by a learned potential (OrbMol-v2) plus a model of solvation, 2 runs (2 to 3 atoms): 10 to 11 s each on 4 vCPUs (AMD EPYC).", "relaxation of the lowest candidates by B3LYP-D4 in C-PCM water, in PySCF (28 atoms): 139 s on 16 vCPUs (AMD EPYC).", "def2-TZVPD single points in PySCF, in four functionals in SMD water, and in ωB97M-V also in C-PCM and a vacuum, 2 runs (28 to 29 atoms): 876 to 1,196 s each on 16 vCPUs (AMD EPYC, Intel Xeon)."]}